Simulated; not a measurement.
{"formula": "MnZr2N3", "space_group": "Immm", "property": "optical response and colour of a metal", "method": {"name": "r²SCAN", "program": "dft", "known_error": "In our tests on 21 metals, its reflectance near 633 nm missed the measured one by 4 percentage points in the median, but by 19 to 28 in copper, TiN and AuAl₂, and in an earlier test by 38 in VN."}, "notes": ["The spectrum is that of independent particles, without local fields or spin–orbit coupling. The free electrons' damping isn't calculated, but taken as 0.1 eV. The transitions between bands are smeared by 0.1 eV, and their lifetimes, which would smooth peaks and dips, are left out.", "A reflectance is a flat surface's at normal incidence, and the colour is that of its mirror reflection in daylight. They and ε are means over polarisations. The film is free-standing and has that mean ε, and the sunlight is AM1.5G. The sphere is far smaller than the wavelength, and a value for a range is a mean over photon energy.", "These are the figures of the magnetic order that is given, and can change much with that order. The plasma energy and colour can be far off if the moments are false. Its magnetic order, with its orbitals, has less symmetry than the structure, and so adds to any difference between polarisations. Domains, or warmth, would average that part out.", "The lowest plasmon is taken as the first energy at which ε₁ rises through zero with an ε₂ under 2, or under 5 if that zero is sharp. The strongest peak of energy loss can lie far higher. Over 8 eV ε₁ often grazes zero, so the plasmon can be many eV wide, and another zero could have counted. Its energy hasn't been tested against measurement.", "The remaining notes are on the crystal's structure and ground state.", "r²SCAN can give a metal moments that are too large, or that the real one lacks, and can choose the wrong order."], "caution": "The crystal's structure or ground state is in some doubt; see the notes after the results.", "values": {"unscreened_plasma_energy_of_free_electrons_eV": 3.11, "polarisation_of_plasmon_and_onset": "along a", "lowest_plasmon_eV": 13.78, "interband_onset_eV": null, "reflectance_percent": {"450 nm": 36, "550 nm": 42, "633 nm": 40, "650 nm": 38}, "permittivity_at_633_nm": {"ε1": 12, "ε2": 10}, "interband_ε2": {"0.5 eV": 32, "0.75 eV": 18, "1 eV": 9.6, "1.25 eV": 6.0, "1.5 eV": 6.1, "2 eV": 11, "3 eV": 11, "5 eV": 9.9}, "colour_CIELAB": {"L*": 70, "a*": -3, "b*": 6, "C*": 7}, "sunlight_absorbed_by_an_opaque_piece_percent": 58, "daylight_through_a_10_nm_film_percent": 34, "width_of_hyperbolic_range_eV": null, "absorption_of_a_small_sphere_in_water_um2_per_um3": {"400 to 700 nm": 12, "700 to 1350 nm": 7.3}, "mean_interband_ε2_from_800_to_2500_nm": 13}, "structure": {"cell": {"a": 3.118, "b": 3.587, "c": 11.881}, "sites": [["Mn", "2a", 0, 0, 0], ["Zr", "4i", 0, 0, 0.3518], ["N", "2d", 0.5, 0, 0.5], ["N", "4i", 0, 0, 0.169]], "relaxed_in": "r²SCAN", "starting_structure": "a calculated one, made by putting other elements into a structure from the Materials Project or the Crystallography Open Database and relaxing it with the learned potential PET-OMat"}, "ground_state": {"method": "r²SCAN", "program": "dft", "energy_above_hull_meV_per_atom": 70, "magnetic_order": "antiferromagnetic"}, "notes_on_the_results": {"notes": ["The free electrons' plasma energy is 3.11 eV (4.5 along a, 2.4 along b and 1.5 along c). The plasmon is given for light polarised along a, where the crystal conducts best. That polarisation's ε₁ first rises through zero at 1.48 eV, but with an ε₂ of 8.8 that is too damped to count as a plasmon. The lowest zero that is sharp, or has little loss, is the plasmon at 13.78 eV.", "Up to 8 eV, the mean ε₂ of the transitions between bands has a local peak of 13 at 2.4 eV. For light polarised along a, the ε₂ of the transitions between bands is already over 1 at 0.3 eV, the lowest energy that is looked at, so no onset is given. A clear window, in which it stays under 1 just above the plasmon, is looked for only where the plasmon lies under 5 eV.", "At 633 nm, depending on the polarisation, it reflects 39% along a, 39% along b and 41% along c, a contrast of 2 points.", "The absorption of a small sphere of it in water has no strong, clear peak between 0.5 and 5 eV, but rises to 38 μm² per μm³ by 5 eV. The sphere's plasmon needs ε₁ near −3.5 and a small ε₂.", "From 0.3 eV, the lowest energy that is looked at, to 1.48 eV, ε₁ is negative for one polarisation and positive for another, and that is the widest of several such stretches. But to count as hyperbolic it has to be larger in size than ε₂ in both, and no such range is 0.05 eV wide. Within that stretch it comes nearest at 1.04 eV, where ε is −12 + 13i along a, −0.40 + 9.3i along b and 6.3 + 6.5i along c.", "The order of its spins splits polarisations that the structure makes alike, so its contrast between polarisations and any hyperbolic range may owe something to that order, and aren't given as values.", "The remaining notes are on the crystal's structure and ground state.", "Against the structure on which the magnetic orders were first compared, the lowest one's relaxation strains the crystal by up to 1.7%."]}, "run_times": {"this_property": ["r²SCAN single point with independent-particle optics (12 atoms, 756 k-points, 129 bands, k·p interpolation between the k-points, spin-polarised): 98 s on 16 vCPUs (AMD EPYC)."]}}